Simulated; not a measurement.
{"formula": "GaSn2Bi", "space_group": "I-42d", "property": "relaxed structure and formation energy", "method": {"name": "r²SCAN+rVV10", "program": "our DFT code", "known_error": "On compounds with a large volume per atom in our tests, it missed measured formation enthalpies by 0.06 eV per atom and volumes by 1.7% on average. Its competing phases and elements may have used one too. Put on one zero, their energies agreed within 0.13 meV per atom in nine of ten, but about one magnetic run in fifty ended in another state."}, "notes": ["A learned potential took the relaxation's first steps, and DFT finished it. No distortion of lower symmetry was looked for, except any that an order of spins or orbitals brings, so the crystal may be unstable against one.", "The hull is built from a list of measured and predicted phases of these elements, in the same method. Most of those were relaxed by a learned potential and then loosely by DFT, which in a few left the potential's cell as it was.", "Without spin–orbit coupling, which lowers free atoms of Tl, Pb, Bi and Po, the cohesive energy is too high.", "The states at the Fermi level are averaged over about 0.1 eV.", "Our list of phases has no other structure of this formula, so none was compared."], "values": {"formation_energy_eV_per_atom": 0.052, "energy_above_hull_meV_per_atom": 52, "cohesive_energy_eV_per_atom": 3.08, "band_gap_eV": 0.0, "states_at_fermi_level_per_eV_per_atom": 0.09, "unenhanced_sommerfeld_coefficient_mJ_per_K2_per_mol_of_atoms": 0.2, "density_g_per_cm3": 6.44, "volume_Å3_per_atom": 33.27, "magnetic_order": "none", "formation_energy_with_spin_orbit_eV_per_atom": 0.064, "band_gap_with_spin_orbit_eV": 0.0, "states_at_fermi_level_with_spin_orbit_per_eV_per_atom": null, "dimensions_of_bonding": 3, "is_polar": false, "nearest_neighbours_Å": {"Ga–Sn": 2.64, "Sn–Bi": 2.94}, "neighbours": {"Ga": "4 Sn at 2.64 Å [tetrahedron, angles 105 to 112°]", "Sn": "2 Ga at 2.64 Å (119° apart) and 2 Bi at 2.94 Å", "Bi": "4 Sn at 2.94 Å [tetrahedron]"}, "lowest_mixture_of_other_formulas": [{"formula": "Sn", "share_of_atoms": 0.5}, {"formula": "Bi", "share_of_atoms": 0.25}, {"formula": "Ga", "share_of_atoms": 0.25}], "energy_above_that_mixture_meV_per_atom": 52}, "structure": {"cell": {"a": 6.417, "c": 12.93}, "sites": [["Ga", "4a", 0, 0, 0], ["Sn", "8d", 0.2095, 0.25, 0.125], ["Bi", "4b", 0, 0, 0.5]], "relaxed_in": "r²SCAN+rVV10", "before_relaxation": {"source": "a calculated one from the Alexandria database", "space_group": "I-42d", "cell": {"a": 6.534, "c": 13.168}, "sites": [["Ga", "4a", 0, 0, 0], ["Sn", "8d", 0.2107, 0.25, 0.125], ["Bi", "4b", 0, 0, 0.5]]}}, "notes_on_the_results": {"notes": ["The values with spin–orbit coupling rest on a further run, with no atom moved. All the others leave it out. In our tests on six compounds, our DFT code and VASP differed by 0.01 eV per atom on average in the coupling's effect on the formation energy. Its states at the Fermi level have no value with spin–orbit coupling, since the further runs, on their own k-points, don't agree well enough with the ground state.", "The formation energy is relative to α-Ga, grey Sn and rhombohedral Bi.", "No moments survive from a start with parallel spins.", "It has no gap, as the valence and conduction bands overlap, by at least 0.33 eV.", "With spin–orbit coupling it has no gap, as the valence and conduction bands overlap by at least 0.57 eV. Without it there is none, as they overlap by at least 0.33 eV. The two overlaps come from different k-points, so a change in them needn't all be the coupling's."]}, "run_times": {"relaxation_and_ground_state": ["The learned potential PET-MAD, first guess at the structure, which DFT may not use (8 atoms): 10 s on 4 vCPUs (AMD EPYC).", "Our DFT code, r²SCAN+rVV10 single point, 4 runs (8 atoms): from 12 s (147 k-points, light settings) to 23 s (392 k-points) on 4 vCPUs (AMD EPYC), summing to 64 s.", "Our DFT code, r²SCAN+rVV10 relaxation (8 atoms, 147 k-points, 5 steps): 10 s on 16 vCPUs (AMD EPYC).", "Our DFT code, r²SCAN+rVV10 single point with band energies, 2 runs (8 atoms, 200 k-points): 16 s (bands at 90 k-points) and 25 s (bands at 278 k-points) on 16 vCPUs (AMD EPYC).", "Our DFT code, r²SCAN+rVV10 single point with band energies (8 atoms, 200 k-points, bands at 7 k-points): 17 s on 4 vCPUs (AMD EPYC).", "Our DFT code, r²SCAN+rVV10 single point with density of states (8 atoms, 75 k-points, 600-point k-mesh for the density of states): 20 s on 4 vCPUs (AMD EPYC).", "Our DFT code, r²SCAN+rVV10+SOC single point with density of states (8 atoms, 75 k-points, 600-point k-mesh for the density of states): 27 s on 16 vCPUs (AMD EPYC).", "Our DFT code, r²SCAN+rVV10+SOC single point with band energies (8 atoms, 75 k-points, bands at 9 k-points): 15 s on 16 vCPUs (AMD EPYC).", "Together these used 32 vCPU-minutes."]}}